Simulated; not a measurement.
{"formula": "AgPH2S4", "space_group": "P1", "property": "effective masses", "method": {"name": "r²SCAN without spin–orbit coupling or phonons, as the bare bands' conductivity masses, averaged over each edge's carriers at 300 K", "program": "The DFT code and BoltzTraP2 26.3.1", "known_error": "In our tests against HSE06 with spin–orbit coupling, r²SCAN's mean masses were 8% off for the electrons of 12 semiconductors and 13% off for the holes of nine, which were mostly too light."}, "notes": ["A carrier's mass is the harmonic mean over directions.", "The distance to the next band is the least at one k-point, among the states within 0.1 eV of the edge.", "Coordinates of k are in the reciprocal axes of the conventional cell.", "The remaining notes are on the crystal's structure and ground state.", "r²SCAN puts Cu's and Ag's filled d levels too high, so such a compound's gap is typically 0.6 to 1.1 eV too narrow, and can close."], "caution": "The crystal's structure or ground state is in some doubt; see the notes after the results.", "values": {"electron_mass_mₑ": 1.8, "electron_masses_by_direction_mₑ": {"at 18° from [1−11]": 0.92, "at 21° from [1−1−1]": 2.2, "at 15° from [110]": 7.4}, "electron_density_of_states_mass_mₑ": 2.7, "effective_density_of_conduction_states_at_300_K_per_cm3": 1.1e+20, "conduction_bottom_at": "zone-boundary point k = (0, 0.5, −0.5)", "distance_to_the_next_conduction_band_eV": 1.01, "hole_mass_mₑ": 2.3, "hole_masses_by_direction_mₑ": {"at 6° from [110]": 1.6, "at 11° from [1−1−1]": 2.6, "at 8° from [1−11]": 3.0}, "hole_density_of_states_mass_mₑ": 3.8, "effective_density_of_valence_states_at_300_K_per_cm3": 1.9e+20, "valence_top_at": "zone-boundary point k = (0.5, 0.5, 0.5)", "distance_to_the_next_valence_band_eV": 0.03}, "structure": {"cell": {"a": 6.367, "b": 5.809, "c": 5.716, "alpha": 91.73, "beta": 64.24, "gamma": 63.61}, "sites": [["Ag", "1a", 0, 0, 0], ["P", "1a", 0.5109, 0.2347, 0.7853], ["H", "1a", 0.1405, 0.4556, 0.6301], ["H", "1a", 0.5981, 0.8411, 0.434], ["S", "1a", 0.3064, 0.5388, 0.6352], ["S", "1a", 0.2681, 0.17, 0.0988], ["S", "1a", 0.7855, 0.8835, 0.4465], ["S", "1a", 0.7437, 0.3512, 0.8295]], "relaxed_in": "r²SCAN", "starting_structure": "a calculated one from the Alexandria database"}, "ground_state": {"method": "r²SCAN", "program": "dft", "energy_above_hull_meV_per_atom": 17, "magnetic_order": "none"}, "notes_on_the_results": {"notes": ["The remaining notes are on the crystal's structure and ground state.", "The crystal's relaxation moved far from the starting structure."]}, "run_times": {"this_property": ["r²SCAN single point with band energies, 5 runs (8 atoms, 4×4×4 k-mesh): from 6 s (bands at 172 k-points) to 16 s (bands at 320 k-points) on 16 vCPUs, summing to 50 s.", "BoltzTraP2, band interpolation and Boltzmann transport (8 atoms, 3 bands, 691 irreducible k-points): 13 s on 4 vCPUs (AMD EPYC).", "Together these used 14 vCPU-minutes."]}}